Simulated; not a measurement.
{"formula": "Sc4SnAsTe2", "space_group": "P2/m", "property": "relaxed structure and formation energy", "method": {"name": "r²SCAN", "program": "dft", "known_error": "On compounds other than oxides and halides in our tests, it missed measured formation enthalpies by 0.06 eV per atom and volumes by 1.6% on average. Its competing phases and elements may have used any of our builds. Put on one zero, their energies agreed within 0.13 meV per atom in nine of ten, but about one magnetic run in fifty ended in another state."}, "notes": ["A learned potential took the relaxation's first steps, and DFT finished it. No distortion of lower symmetry was looked for, except any that an order of spins or orbitals brings, so the crystal may be unstable against one.", "The values with spin–orbit coupling rest on a further run, with no atom moved. All the others leave it out.", "The hull is built from a list of measured and predicted phases of these elements, in the same method. Most of those were relaxed by a learned potential and then loosely by DFT, which in a few left the potential's cell as it was.", "In our tests the cohesive energies of 22 transition metals missed by 0.4 eV per atom on average, and a compound carries its elements' errors in proportion.", "The states at the Fermi level are averaged over about 0.1 eV.", "A label such as Sc1 counts that element's sites, in the structure's order.", "Our list of phases has no other structure of this formula, so none was compared."], "structure": {"cell": {"a": 7.093, "b": 4.075, "c": 7.134, "beta": 109.14}, "sites": [["Sc", "2m", 0.2681, 0, 0.7789], ["Sc", "2n", 0.2524, 0.5, 0.2296], ["Sn", "1a", 0, 0, 0], ["As", "1e", 0.5, 0.5, 0], ["Te", "1f", 0, 0.5, 0.5], ["Te", "1g", 0.5, 0, 0.5]], "relaxed_in": "r²SCAN", "before_relaxation": {"source": "a calculated one from the Alexandria database", "space_group": "P2/m", "cell": {"a": 7.099, "b": 4.078, "c": 7.126, "beta": 109.16}, "sites": [["Sc", "2m", 0.2687, 0, 0.778], ["Sc", "2n", 0.2539, 0.5, 0.2313], ["Sn", "1a", 0, 0, 0], ["As", "1e", 0.5, 0.5, 0], ["Te", "1f", 0, 0.5, 0.5], ["Te", "1g", 0.5, 0, 0.5]]}}, "values": {"formation_energy_eV_per_atom": -1.25, "energy_above_hull_meV_per_atom": 48, "cohesive_energy_eV_per_atom": 4.6, "band_gap_eV": 0.0, "states_at_fermi_level_per_eV_per_atom": 0.34, "unenhanced_sommerfeld_coefficient_mJ_per_K2_per_mol_of_atoms": 0.79, "density_g_per_cm3": 5.36, "volume_Å3_per_atom": 24.35, "magnetic_order": "none", "formation_energy_with_spin_orbit_eV_per_atom": -1.247, "band_gap_with_spin_orbit_eV": 0.0, "states_at_fermi_level_with_spin_orbit_per_eV_per_atom": 0.34, "dimensions_of_bonding": 3, "is_polar": false, "nearest_neighbours_Å": {"Sc–As": 2.76, "Sc–Sn": 2.84, "Sc–Te": 2.96}, "neighbours": {"Sc1": "2 As at 2.76 Å, 1 Sn at 2.84 Å and 3 Te (1 at 2.97 and 2 at 3.04 Å)", "Sc2": "1 As at 2.77 Å, 2 Sn at 2.85 Å and 3 Te (2 at 2.96 and 1 at 3.03 Å) [ScAsTe₃, with angles of 86, 87, 92 and 177°]", "Sn": "6 Sc (2 at 2.84 and 4 at 2.85 Å) [octahedron, angles 85 to 95°]", "As": "6 Sc (4 at 2.76 and 2 at 2.77 Å)", "Te1": "6 Sc (2 at 3.03 and 4 at 3.04 Å)", "Te2": "6 Sc (4 at 2.96 and 2 at 2.97 Å)"}, "shortest_distances_of_other_pairs_Å": {"Sc–Sc": 3.74}, "lowest_mixture_of_other_formulas": [{"formula": "Sc2AsTe", "space_group": "P6_3/mmc", "share_of_atoms": 0.5, "formation_energy_eV_per_atom": -1.547, "structure_is_by_analogy": true}, {"formula": "Sc6Sn5", "space_group": "Ibam", "share_of_atoms": 0.275, "formation_energy_eV_per_atom": -0.729, "structure_is_from": "the Materials Project"}, {"formula": "Sc5Te6", "space_group": "P-3m1", "share_of_atoms": 0.138, "formation_energy_eV_per_atom": -1.433, "structure_is_by_analogy": true}, {"formula": "Sc3Te4", "space_group": "Pbam", "share_of_atoms": 0.087, "formation_energy_eV_per_atom": -1.451, "structure_is_by_analogy": true}], "energy_above_that_mixture_meV_per_atom": 48}, "notes_on_the_results": {"notes": ["Through its 2 As and 3 Te, Sc1 shares edges with 8 Sc, and corners with 9 Sc (Sc–As/Te–Sc 88 to 180°). Through its 1 As and 3 Te, Sc2 shares edges with 5 Sc, and corners with 10 Sc (Sc–As/Te–Sc 87 to 180°). That count leaves out Sn.", "The formation energy is relative to hcp Sc (ferromagnetic in r²SCAN, unlike the real metal; the moments lower that metal by about 40 meV per Sc atom), grey Sn, black As (not its usual form) and trigonal Te.", "No lower state came from starting with parallel or opposed spins."]}, "run_times": {"relaxation_and_ground_state": ["The learned potential PET-MAD, first guess at the structure, which DFT may not use (8 atoms): 15 s on 4 vCPUs (AMD EPYC).", "r²SCAN single point, 8 runs (8 atoms): from 12 s (168 k-points, light settings) to 30 s (168 k-points, spin-polarised, light settings) on 4 vCPUs (AMD EPYC), summing to 2.5 min.", "r²SCAN single point, 5 runs: from 10 s (8 atoms, 432 k-points) to 18 s (16 atoms, 84 k-points, spin-polarised, light settings) on 16 vCPUs (AMD EPYC), summing to 71 s.", "r²SCAN relaxation (8 atoms, 224 k-points, 5 steps): 12 s on 16 vCPUs (AMD EPYC).", "r²SCAN single point with band energies (8 atoms, 240 k-points, bands at 324 k-points): 14 s on 16 vCPUs (AMD EPYC).", "r²SCAN single point with density of states (8 atoms, 96 k-points, 768-point k-mesh for the density of states): 12 s on 16 vCPUs (AMD EPYC).", "r²SCAN+SOC single point with density of states (8 atoms, 96 k-points, 768-point k-mesh for the density of states): 23 s on 16 vCPUs (AMD EPYC).", "Together these used 46 vCPU-minutes."]}}